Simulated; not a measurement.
{"formula": "Sr4Mg3F14", "space_group": "P-62m", "property": "large polarons", "method": {"name": "r²SCAN, by Fröhlich's model and Feynman's solution of it, from the band masses, the Born charges and the vibrations at Γ", "program": "dft", "known_error": "In our tests on six simple semiconductors and halides, the electrons' coupling lay within 20% of the value that follows from measurements in five (listed by Devreese, arXiv:cond-mat/0004497) and was half of it in CuCl (whose measured phonon we took from memory), and holes, edges of d or f bands and compounds of Pb, Bi or Po weren't tested."}, "notes": ["Masses are in electron masses, at the polar phonons' energy from each band edge, and α is the Fröhlich coupling. The model leaves out short-range forces, which can trap a carrier whatever its α.", "The remaining notes are on the crystal's structure and ground state.", "The gap of a halide in r²SCAN is typically 25 to 35% too narrow, by our tests."], "values": {"electron_frohlich_coupling": 4.71, "electron_polaron_binding_meV": 227, "electron_polaron_mass_m_e": 1.8, "hole_frohlich_coupling": null, "hole_polaron_binding_meV": null, "hole_polaron_mass_m_e": null, "mean_longitudinal_polar_phonon_meV": 45}, "structure": {"cell": {"a": 6.674, "c": 7.169}, "sites": [["Sr", "2c", "1/3", "2/3", 0], ["Sr", "2e", 0, 0, 0.2377], ["Mg", "3g", 0.4619, 0, 0.5], ["F", "2d", "1/3", "2/3", 0.5], ["F", "3f", 0.7345, 0, 0], ["F", "3g", 0.7571, 0, 0.5], ["F", "6i", 0.3928, 0, 0.2369]], "relaxed_in": "r²SCAN", "starting_structure": "a guess, made by putting other elements into another crystal's structure, and relaxing or resizing it with learned potentials"}, "ground_state": {"method": "r²SCAN", "program": "dft", "energy_above_hull_meV_per_atom": 25, "magnetic_order": "none"}, "notes_on_the_results": {"notes": ["ε∞ is 2.17 and ε₀ is 10.0, and 1/ε∞ − 1/ε₀, as a mean over directions, is 0.360. The longitudinal polar modes that screen most lie between 19 and 71 meV. One mean stands for them only roughly.", "Electrons, at Γ: the conductivity mass is 0.54, and α uses ⟨√m⟩² = 0.54. Summed over the polar modes, α is 4.71, and with a mean phonon of 45 meV the length √(ħ/2mω) is 12.5 Å. The polaron is bound by 227 meV, and its mass is 1.8.", "Holes, at Γ: the conductivity mass is 4.5, and α uses ⟨√m⟩² = 4.0, over 2 bands. Summed over the polar modes, α is 12.89, and with a mean phonon of 45 meV the length √(ħ/2mω) is 4.6 Å. The polaron is bound by 923 meV, and its mass is 3300. With the band's anisotropy, the coupling is taken to add to the polaron's mass as α = 14.74 would in a round band. The bands' mixing, which is left out, would make the polaron heavier. By direction and band, the masses run from about 1.1 to 9.4 or more, so one mass stands for them only roughly. The polaron's binding and mass are unsure, since so strongly coupled a carrier may well trap itself and hop, which a large polaron's model doesn't describe. None of these numbers for the holes counts as a value, since in r²SCAN another valley at M, or a flat stretch of the band, lies within 0.05 eV of their edge, and the model leaves that out."]}, "run_times": {"this_property": ["r²SCAN DFPT Γ-point phonons, permittivity and Born charges with their ground state (21 atoms, 4×4×4 k-mesh, further k-points of its own for the field's response): 32 s on 16 vCPUs (AMD EPYC).", "r²SCAN single point with band energies (21 atoms, 4×4×4 k-mesh, bands at 42 k-points): 8 s on 16 vCPUs (AMD EPYC).", "r²SCAN single point with band energies, 3 runs (21 atoms, 4×4×4 k-mesh, bands at 10 k-points): 10 to 23 s each on 4 vCPUs, summing to 44 s.", "Together these used 14 vCPU-minutes."]}}